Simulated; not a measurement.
{"formula": "ZrV2", "space_group": "Fd-3m", "property": "magnetic moments under pressure", "method": {"name": "r²SCAN, from cells of slightly less and more volume with the shape and atoms relaxed, at 0 K", "program": "dft", "known_error": "In our tests of r²SCAN on three strongly magnetic metals, the net moment's fall with pressure was within 12% of the measured one in two of them, but three times too small in YFe₂, and in 29 crystals whose d ln m/d ln V was 1 or more, another meta-GGA found no magnetic order in half, and typically differed by a factor of two in the rest."}, "notes": ["r²SCAN can give V, Cr or Mn moments that are too large, or that the real metal lacks, and may then make it far too soft. In one test, on ten metals in which a third or more of the atoms were of those elements and had at least 1 μB, three bulk moduli were 24 to 43% below the measured ones, and the rest within 18%.", "The remaining notes are on the crystal's structure and ground state.", "A real form can lie above another if it is made at high pressure or temperature. DFT can also misrank two forms, as r²SCAN puts rutile above anatase, and hcp Co above bcc.", "r²SCAN can give a metal moments that are too large, or that the real one lacks, and can choose the wrong order."], "caution": "Some of these results are doubtful; see the notes after them.", "structure": {"origin_choice": 2, "cell": {"a": 7.42}, "sites": [["Zr", "8a", 0.125, 0.125, 0.125], ["V", "16d", 0.5, 0.5, 0.5]], "relaxed_in": "r²SCAN", "starting_structure": "a measured one from the Crystallography Open Database"}, "values": {"log_moment_slope_with_log_volume": 4.01, "hydrostatic_bulk_modulus_GPa": 102}, "measured": ["The measured bulk modulus is 135.1 GPa, at room temperature, by resonant ultrasound spectroscopy, on a polycrystal (Agosta, thesis, 2006).", "Crystals usually soften as they warm, so a modulus that is measured at room temperature tends to lie below the true one at 0 K."], "ground_state": {"method": "r²SCAN", "program": "dft", "energy_above_hull_meV_per_atom": 63, "magnetic_order": "antiferromagnetic", "kind_of_order_is_decided_in_this_method": false}, "notes_on_the_results": {"notes": ["With 2% less and more volume (steps of 0.02 in ln V), and the shape and atoms relaxed, in the same magnetic order, the pressure changes by +2.12 and −1.96 GPa, which is a bulk modulus of 102 GPa.", "The integral of the spin density's size, which is 1.04 μB per atom, changes by −8.54% when squeezed and by +7.51% when stretched, so d ln m/d ln V is 4.01.", "Its elastic constants didn't settle whether the structure is mechanically stable, and these results are for it with its symmetry kept.", "The remaining notes are on the crystal's structure and ground state.", "Another structure of this formula, one from the Materials Project in space group P6_3/mmc, lies 15 meV per atom below the crystal.", "The magnetic order is undecided, since the lowest states are too close to rank with confidence.", "In its magnetic order, a distortion strains the crystal by up to 0.3%, which is averaged out in the structure that is given."]}, "run_times": {"this_property": ["r²SCAN relaxation in a fixed cell, 5 runs (6 atoms, 10×10×10 k-mesh, spin-polarised, 1 step): 14 to 19 s each on 16 vCPUs (AMD EPYC), summing to 85 s."]}}